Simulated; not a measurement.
{"formula": "K3Y2PuS6", "space_group": "C2/m", "property": "refractive index and optical absorption", "method": {"name": "r²SCAN+rVV10 by independent particles, moved to HSE06's gap, without excitons, local fields, phonons or spin–orbit coupling", "program": "dft", "known_error": "We have no test on magnets, and in our tests on 54 other crystals with direct gaps over 1.2 eV, it missed the refractive index measured below the gap by 3% on average."}, "notes": ["Spin–orbit coupling, which is left out, splits a partly filled f shell, and may change the gap and this spectrum markedly.", "The onsets share the error of HSE06's gap. We have no test on such magnets, and in our tests on four magnetic dioxides of actinides HSE06 missed the measured gap by 0.3 eV on average.", "Coordinates of k are in the reciprocal axes of the conventional cell.", "The remaining notes are on the crystal's structure and ground state.", "A partly filled 5f shell has several states in r²SCAN, and a calculation can end in one that is up to 0.1 eV per atom above the lowest, with another gap and another ranking of the magnetic orders.", "r²SCAN puts the filled 5f levels of plutonium too high and the empty ones too low, so the real gap may be much wider than r²SCAN's.", "With spin–orbit coupling a gap in r²SCAN+rVV10 is usually too narrow, so it needn't be nearer the real one than the gap without.", "r²SCAN+rVV10 can choose the wrong magnetic order, or give one to a crystal that really has none."], "caution": "Some of these results are doubtful; see the notes after them.", "structure": {"cell": {"a": 7.053, "b": 12.169, "c": 7.624, "beta": 107.96}, "sites": [["K", "2a", 0, 0, 0], ["K", "4g", 0, 0.3338, 0], ["Y", "4h", 0, 0.1666, 0.5], ["Pu", "2d", 0, 0.5, 0.5], ["S", "4i", 0.2295, 0, 0.7052], ["S", "8j", 0.2378, 0.331, 0.7049]], "relaxed_in": "r²SCAN+rVV10", "starting_structure": "a calculated one from the Alexandria database"}, "values": {"refractive_index_at_long_wavelengths": 2.07, "electronic_permittivity": 4.3, "refractive_index_at_589_nm": 2.15, "refractive_index_at_589_nm_by_polarisation": {"nearly perpendicular to the ab plane": 2.04, "at 4° from a": 2.2, "along b": 2.2}, "birefringence_at_long_wavelengths": 0.124, "birefringence_at_589_nm": 0.155, "abbe_number": null, "onset_of_direct_absorption_at_1_per_μm_eV": 3.06, "onset_above_band_gap_eV": 0.58, "onset_of_direct_absorption_at_10_per_μm_eV": 4.44, "direct_absorption_at_589_nm_per_μm": 0, "efficiency_of_an_ideal_solar_cell_0.5_μm_thick_by_direct_absorption_percent": 3.6}, "ground_state": {"method": "r²SCAN+rVV10", "program": "dft", "energy_above_hull_meV_per_atom": 1, "magnetic_order": "ferromagnetic", "kind_of_order_is_decided_in_this_method": false}, "notes_on_the_results": {"notes": ["Every transition is moved up by 1.80 eV, which makes the least direct gap 2.79 eV, as in HSE06. The band gap in HSE06 is 2.48 eV, and without phonons nothing is absorbed between the two.", "The transition across r²SCAN+rVV10's least direct gap, at a point near k = (0, 0.67, 0), is forbidden or nearly so: its Kane energy 2|p|²/m is under 0.01 eV. The first transition at that point whose mean Kane energy is 1 eV or more lies 2.85 eV higher.", "Some polarisation reaches 1 per μm at 2.95 eV, and at 3.10 eV all of them do, a spread of 0.15 eV. The first polarisation lies at 7° from a and the last at 4° from c, 83° apart. In between, the strongest absorption falls back to 1.3 per μm, at 3.01 eV.", "Up to 10 eV, the mean ε₂, smoothed by 0.1 eV, has peaks of 5.3 at 6.0 eV, 7.2 at 8.7 eV and 6.4 at 9.5 eV.", "The mean index rises by 0.0621 from 656 to 486 nm, for an Abbe number of 18.5, which doesn't count, since with phonons the crystal would absorb some of that light across its indirect gap.", "Sunlight (AM1.5G) offers 6.5 mA/cm² above the band gap of 2.48 eV, of which a film 500 nm thick on a mirror, with no reflection at its front, absorbs 1.8 by direct transitions. With only the radiative loss of a perfect absorber with that gap, a film's efficiency would be 3.6%. With so indirect a gap a real film also absorbs with a phonon's help, as silicon does, and could be far more efficient. That is as uncertain as the absorption near the edge.", "The shift exceeds the gap that it corrects, so the strength of the absorption near the edge is uncertain. Where that absorption is strong, the index is uncertain too, even at long wavelengths. In a magnet one shift for all transitions is crude, and those within an ion's own shell, which colour many such crystals, are missing. With Pu, spin–orbit coupling could lower the edge by anything from almost nothing to about 1.2 eV, and no value from this spectrum is corrected for that. If p, d or f levels of Pu form a band edge, spin–orbit coupling mixes them, which can brighten a weak or forbidden transition, though not one that parity forbids, and can shrink the spread between polarisations. r²SCAN+rVV10 misplaces the f levels of Pu, so the transitions from or to them are unreliable.", "The remaining notes are on the crystal's structure and ground state.", "The ground state's moments on plutonium are the spins alone, without the orbital moments that spin–orbit coupling brings. The real moments on plutonium, and their order, may be quite different, or they may vanish.", "The magnetic order is undecided, since the lowest states are too close to rank with confidence. The spins lie 7.0 Å or more apart and hardly couple, so they would be paramagnetic at all but the lowest temperatures."]}, "run_times": {"this_property": ["HSE06 single point with band energies, 2 runs (12 atoms, 3×3×3 k-mesh, bands at 7 k-points, spin-polarised): 4.4 to 6.6 min each on 16 vCPUs (Intel Xeon).", "PBEsol+U single point, 2 runs (12 atoms, 8 k-points, spin-polarised): 9 to 19 s each on 4 vCPUs.", "PBEsol+U search for the lowest filling of the orbitals (12 atoms, 8 k-points, spin-polarised, light settings): 50 s on 4 vCPUs (Intel Xeon).", "r²SCAN+rVV10 single point with independent-particle optics, 2 runs (12 atoms, 180 k-points, spin-polarised): 66 s (1 k-point for the optics, 41 empty bands) and 10 min (79 empty bands, k·p interpolation between the k-points) on 16 vCPUs (Intel Xeon).", "Together these used 6.0 vCPU-hours."]}}